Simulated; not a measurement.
{"formula": "Au2O(SeO3)2", "space_group": "Pba2", "property": "point defect", "of": {"defect": "O vacancy", "site": ["O", "2a", 0, 0, 0.6879]}, "method": {"name": "DD-RSH-CAM supercell at one k-point, with the atoms held where r²SCAN+rVV10 left them after a search in PBEsol, and corrected for its size", "program": "VASP 6.6.1, with our DFT code for the band gap and the permittivities, and pydefect 0.10.1 for the correction", "known_error": "Seven anion vacancies' levels were 0.2 eV from measured ones on average."}, "notes": ["Charges from +2 to −2 were calculated, in a supercell of 88 atoms whose images lie 10.5 Å apart. There, at one mean-value k-point, away from Γ, VASP relaxed twelve defect structures with PBEsol, and then, with r²SCAN+rVV10, the best at each charge that the defect held. A relaxation stops, often at its first step in the second functional, once it is predicted to gain under 4 meV more in the first or 8 meV in the second, and that gain is counted. One that runs out of steps may have up to 50 meV left. The size correction (after Kumagai and Oba) uses a static permittivity of 4.3 to 9.6 by axis. Of three sites it is on the one that is lowest at a charge of +2, by 0.45 and 0.81 eV in PBEsol. Its other charges were started only there, and on another site its levels may differ. Of the four sites that O has, only three were calculated.", "The remaining notes are on the crystal's structure and ground state.", "In our tests on compounds of Rh, Ir, Pd, Pt or Au with oxygen or a halogen, the gap in r²SCAN+rVV10 was typically 30 to 50% narrower than HSE06's, which may itself be too wide."], "caution": "Some of these results are doubtful; see the notes after them.", "values": {"host_band_gap_eV": 4.16, "stable_charges": [0, -1, -2], "transition_levels": [{"charges": "0/-1", "above_valence_band_eV": 2.82, "below_conduction_band_eV": 1.34}, {"charges": "-1/-2", "above_valence_band_eV": 3.97, "below_conduction_band_eV": 0.19}]}, "structure": {"cell": {"a": 6.911, "b": 11.419, "c": 3.977}, "sites": [["Au", "4c", 0.1927, 0.0645, 0], ["Se", "4c", 0.1059, 0.3271, 0.2644], ["O", "2a", 0, 0, 0.6879], ["O", "4c", 0.0324, 0.2107, 0.0148], ["O", "4c", 0.1223, 0.6247, 0.3614], ["O", "4c", 0.1587, 0.4173, 0.9298]], "relaxed_in": "r²SCAN+rVV10", "starting_structure": "a calculated one from the Materials Project"}, "ground_state": {"method": "r²SCAN+rVV10", "program": "our DFT code", "energy_above_hull_meV_per_atom": 5, "magnetic_order": "none"}, "notes_on_the_results": {"notes": ["VASP then ran DD-RSH-CAM on three of the defect's structures and on the perfect cell, with the atoms held. Those are the states that were stable in r²SCAN or might become so, and the hybrid hasn't tested any other charge. The valence-band top is the perfect cell's highest level, moved by r²SCAN's step from its k-point to the true top, and the gap of 4.2 eV is DD-RSH-CAM's by our DFT code. These values leave out spin–orbit coupling, which widens the ground state's gap by 0.03 eV. DD-RSH-CAM's share of exact exchange falls from 100% at short range to 20% at long range, which is the inverse of the crystal's electronic permittivity, and is half way between at 0.4 Å. Where a band edge is made of d levels whose shell isn't full, DD-RSH-CAM's gap can be far too wide: by 1 to 3 eV in the monoxides from MnO to NiO (Liu et al., 2020, J. Phys.: Condens. Matter 32, 015502). In our tests it is 0.7 eV too wide in TiO₂, whose shell is empty, and in LiCoO₂, whose cobalt has no moment, it is 6.5 eV where HSE06 gives 4.2.", "As the Fermi level rises through the gap, the defect's charge goes from 0 to −1, then −2. (0/−1) lies 2.82 eV above the valence-band top and 1.34 eV below the conduction-band bottom. (−1/−2) lies 3.97 eV above the valence-band top and 0.19 eV below the conduction-band bottom. No positive state was found to be stable in the gap.", "Counting from the valence-band top, the study from r²SCAN+rVV10's energies, in HSE06's gap of 3.0 eV, has (0/−1) at 2.29 eV. That puts (0/−1) 0.71 eV below HSE06's conduction-band bottom.", "At a charge of 0, its 2 nearest Au (at first 1.96 Å away) move about 0.05 Å inwards. At a charge of −1, with one unpaired electron and 65% of the atoms' spin on two Au, its 2 nearest Au (at first 1.96 Å away) move about 0.2 Å inwards. At a charge of −2, its 2 nearest Au (at first 1.96 Å away) move about 0.25 Å inwards.", "At a charge of −2, DD-RSH-CAM leaves a force of 0.7 eV/Å, net of any in the perfect cell, on an atom, so that state might gain up to some tenths of an eV by relaxing.", "That near the conduction-band bottom, and at so high a charge, (−1/−2) may not lie in the gap at all, given the error of the correction for the cell's size."]}, "run_times": {"this_property": ["Our DFT code, r²SCAN DFPT permittivity and Born charges with their ground state (22 atoms, 48 k-points, further k-points of its own for the field's response): 75 s on 16 vCPUs (AMD EPYC).", "Our DFT code, RPA@r²SCAN dielectric matrix at one q-point with its ground state (22 atoms, 2 k-points, 1,309 empty bands, 150 eV screening cutoff): 31 s on 16 vCPUs (AMD EPYC).", "Our DFT code, DD-RSH-CAM single point (22 atoms, 30 k-points): 1.9 min on 16 vCPUs (AMD EPYC).", "Our DFT code, DD-RSH-CAM's screened stand-in single point with band energies (22 atoms, 30 k-points, bands at 2 k-points): 2.2 min on 16 vCPUs (AMD EPYC).", "Our DFT code, r²SCAN single point, 2 runs (22 atoms): 20 s (30 k-points) and 49 s (120 k-points) on 4 vCPUs (AMD EPYC).", "Our DFT code, r²SCAN single point with band energies (22 atoms, 30 k-points, bands at 72 k-points): 19 s on 16 vCPUs (AMD EPYC).", "Our DFT code, r²SCAN single point with band energies, 3 runs (22 atoms): from 22 s (30 k-points, bands at 8 k-points) to 32 s (30 k-points, bands at 26 k-points) on 4 vCPUs (AMD EPYC), summing to 81 s.", "Our DFT code, HSE06 single point with band energies (22 atoms, 30 k-points, bands at 2 k-points): 1.9 min on 16 vCPUs (AMD EPYC).", "Our DFT code, r²SCAN DFPT Γ-point phonons, permittivity and Born charges with their ground state (22 atoms, 48 k-points, further k-points of its own for the field's response): 12 min on 4 vCPUs (Intel Xeon Platinum 8124M).", "pydefect, finite-size charge corrections, 14 runs: 2 to 4 s each on 4 vCPUs, summing to 37 s.", "Its runs, timed or not, include those on the perfect crystal, and the semilocal search for the defect's structures."]}}